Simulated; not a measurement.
{"material": "amorphous Ge₂₇As₁₈Se₅₅", "family": "infrared chalcogenide glasses", "design": {"base": "Se", "second": "Ge", "second_percent": 27, "third": "As", "third_percent": 18, "fourth": null, "fourth_percent": 0}, "nominal_atomic_percent": {"As": 18.0, "Ge": 27.0, "Se": 55.0}, "method": "A learned potential (a NEP) cooled 6 melts of about 100 atoms (starting temperature 1200 K) at 0.7 K/ps, under 0.3 GPa, and another, PET-MAD, annealed them. r²SCAN+rVV10 then relaxed each glass's atoms and volume at 0 K. The melts were cooled under a load, which was chosen to bring six trial glasses near their measured densities. So fast a quench leaves more disorder than a real glass has, and the composition may really crystallise or unmix. VASP then calculated the cells in r²SCAN+rVV10 at one k-point, without spin. A cell counts as relaxed if no force is over 0.15 eV/Å. A learned potential proposes how the ions follow a strain or a field, and directions in which it slides are pinned. That can leave one cell's modulus a fifth too high. The moduli are Voigt's averages, an upper bound. Neighbours are counted within 0.4 Å of the sum of their covalent radii but not across four-membered rings, and their means are over the atoms. The mean bond length averages each kind of bond's median. The formation energy is from the elements' crystals and molecules, whose runs had their own cutoff and k-meshes, with no correction. The electrons' responses are plain r²SCAN's. The spectrum is of independent electrons on a finer mesh, with the empty bands raised by HSE06's shift. Tauc's line is fitted where α is 100,000 to 400,000 per cm. The index is at 1550 nm, from that spectrum alone. The index leaves out the defects' absorption, below the Tauc gap or under 0.25 eV in r²SCAN. A nearly gapless cell's index can be a fifth from the others'.", "check_against_measurements": {"summary": "Against measurements on chalcogenide films and glasses, this method's mean error, and its root-mean-square error in a change, were: density 3% low and 4% (32 cases, and 1 with no value); Young's modulus 14% low and 20% (32 cases); index 7% high and 11% (18 cases); dielectric constant κ 4% high and 24% (8 cases, and 2 with no value); Tauc gap 22% low and 29% (27 cases). Over amorphous materials of all sorts, they were 1% high and 2% for 50 bond lengths, and 1% high and 13% for 53 coordination numbers. Between like materials the Tauc gap did no better than predicting no change. There were too few cases to judge dielectric constant κ. No formation energy or thermal conductivity was compared.", "properties": {"density": {"bar": "met", "least_change_taken_as_resolved": "10%"}, "Young's modulus": {"bar": "missed, with an error in a change of 20%, against a bar of 13% and 44% for predicting no change", "least_change_taken_as_resolved": "22%"}, "refractive index": {"bar": "missed, with an error in a change of 11%, against a bar of 3.5% and 22% for predicting no change", "least_change_taken_as_resolved": "13%"}, "mean bond length": {"bar": "missed, with an error in a change of 2.7% among films, against a bar of 2% and 22% for predicting no change", "least_change_taken_as_resolved": "4%"}, "mean coordination number": {"bar": "missed, with an error in a change of 13% (15% among films), against a bar of 10% and 69% for predicting no change", "least_change_taken_as_resolved": "17%"}}, "failed": {"Tauc gap, between like materials": "an error in a change of 29%, against a bar of 9% and 24% for predicting no change"}}, "remarks": ["Tauc's line is fitted to the cells' mean r²SCAN spectrum of independent electrons, raised by that much, where α is 100,000 to 400,000 cm⁻¹."], "density_g_per_cm3": {"mean": 4.311, "standard_error": 0.043, "cells": 6}, "youngs_modulus_gpa": {"mean": 17.688, "standard_error": 1.396, "cells": 6}, "refractive_index": {"mean": 2.729, "standard_error": 0.068, "cells": 4}, "static_dielectric_constant": {"mean": 10.367, "standard_error": 1.417, "cells": 3}, "tauc_gap_ev": {"mean": 1.491, "standard_error": 0.076, "cells": 4}, "mean_coordination": {"mean": 2.703, "standard_error": 0.008, "cells": 6}, "mean_bond_length_angstrom": {"mean": 2.41, "standard_error": 0.003, "cells": 6}, "formation_energy_ev_per_atom": {"mean": -0.133, "standard_error": 0.003, "cells": 6}, "reuss_lower_bound_on_youngs_modulus_gpa": 14.481, "neighbours": {"As": {"As": {"number": 0.815, "median_distance_angstrom": 2.514}, "Ge": {"number": 0.63, "median_distance_angstrom": 2.484}, "Se": {"number": 1.537, "median_distance_angstrom": 2.415}}, "Ge": {"As": {"number": 0.42, "median_distance_angstrom": 2.484}, "Ge": {"number": 0.222, "median_distance_angstrom": 2.516}, "Se": {"number": 3.179, "median_distance_angstrom": 2.386}}, "Se": {"As": {"number": 0.503, "median_distance_angstrom": 2.415}, "Ge": {"number": 1.561, "median_distance_angstrom": 2.386}}}, "spectrum": {"note": "Near and below the gap it includes the defect states that so fast a quench leaves.", "photon_energy_ev": [0.5, 1.0, 1.5, 2.0, 2.5, 3.0, 3.5, 4.0, 4.5], "epsilon_2": [0.0, 1.489, 1.296, 1.538, 3.543, 5.5, 6.725, 7.522, 8.309]}, "notes_on_the_results": {"remarks": ["Cell 1 gave no response to a field. Its gap in r²SCAN is under 0.25 eV, which is too narrow for a finite field.", "HSE06's highest filled and lowest empty levels at Γ, which may be a defect's, lie 0.63, 1.63, 0.97, 0.79 eV apart in the cells. It puts the six levels on each side of the gap 0.47 eV further apart, on average, than r²SCAN does.", "The cells' own indices are 2.739, 2.650, 2.609, 2.908, and those cells' mean density is 4.303 g/cm³."]}, "run_times": ["melt and quench on a learned NEP in LAMMPS, and an anneal on PET-MAD-S 1.6, 6 runs (100 atoms): 1,079 to 1,319 s each on 4 vCPUs (AMD EPYC).", "r²SCAN+rVV10 relaxation in VASP, 6 runs (100 atoms): 514 to 2,154 s each on 16 vCPUs (AMD EPYC, Intel Xeon).", "r²SCAN response to a field in VASP, with no result: 119 s on 16 vCPUs (AMD EPYC).", "r²SCAN+rVV10 elastic constants in VASP, 6 runs (100 atoms): 656 to 2,423 s each on 16 vCPUs (AMD EPYC, Intel Xeon).", "HSE06 levels in VASP, 4 runs (100 atoms): 144 to 305 s each on 16 vCPUs (AMD EPYC).", "r²SCAN optical spectrum in VASP, 4 runs (100 atoms): 413 to 837 s each on 16 vCPUs (AMD EPYC, Intel Xeon).", "r²SCAN response to a field in VASP, 3 runs (100 atoms): 1,505 to 3,129 s each on 16 vCPUs (AMD EPYC, Intel Xeon).", "r²SCAN+rVV10 force constants in VASP, 3 runs (100 atoms): 502 to 707 s each on 16 vCPUs (AMD EPYC, Intel Xeon)."]}